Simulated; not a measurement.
{"material": "amorphous SiO₂/largely crystalline HfO₂ with an oxide layer of 50% Dy and 50% Ra", "family": "dipole layers between amorphous silica and largely crystalline hafnia", "design": {"dopant": "Dy", "codopant": "Ra", "share": 50}, "added_cations_1e14_per_cm2": {"Dy": 3.63, "Ra": 3.63}, "method": "Learned potentials made this structure. NEP89 quenched the two films, and PET-MAD relaxed them, and then, with every mass set to 25 u, melted the middle of the stack at 5000 K, held it at 3200 K for 4.5 ps, cooled it to 1400 K in 9 ps and then to 100 K, and relaxed it. r²SCAN in our DFT code at 500 eV (PAW, Γ point, dipole correction) then relaxed it for up to 12 steps, towards 0.12 eV/Å. Atoms tagged 0 stayed where the potentials put them, and those tagged 2 moved as one body. The undoped stacks' and crystalline oxides' values were calculated beforehand in our DFT code, with the same PAW files. A threshold shift is the vacuum step of a blank, which is the same stack with a layer of HfO₂, less this stack's. The learned potential is poor for open 4f shells, so it melted Y in place of Dy, and only the DFT relaxation tells the two apart. There Dy is trivalent, with its 4f electrons held in the core, so their levels are left out of the gap.", "check_against_measurements": "This method missed its check: for six elements, differences between mean shifts were 0.32 V off, where 0.25 was allowed and predicting no change gives 0.44. That supports a large change's direction, and not its size. The other quantities are unchecked. Measured with Dy alone, in other stacks: about −0.25 V from a 1 nm cap, of which an unknown share reached the interface (Van Elshocht et al., Journal of Vacuum Science and Technology B 27, 209, 2009). No measured shift was compared for Ra.", "limits": "There is no silicon channel, gate metal or fixed charge, and the layer was put at the interface by hand. The potentials have no explicit long-range electrostatics. PET-MAD's energies favour large dipoles more than r²SCAN's do, so it probably exaggerates differences between layers. The slab's free faces can set its gap. The melt's height is fixed by an assumed volume for each oxide, which the added thickness mostly repeats.", "note": "This is one small glass. Its step scatters from glass to glass by 0.6 to 1.2 V, depending on the layer, so only the mean of many is a prediction. A state's shares are as our DFT code divides it among the atoms, and another division would give other shares.", "caution": "Some of these results are doubtful; see the notes after them.", "zero_of_the_shifts": "The blank only adds HfO₂ to HfO₂, which should shift nothing, yet its vacuum step lies 0.26 ± 0.05 V from that of the stack with no layer, for an unknown cause. So the zero of these shifts is unsure by about that much, and those from the blank were mostly more negative than the measured ones.", "threshold_shift_of_all_cells_V": {"mean": -0.805, "standard_error": 0.084, "cells": 126, "mean_from_the_stack_with_no_layer": -0.534}, "r2SCAN": {"vacuum_step_hafnia_less_silica_eV": -0.887, "slab_gap_eV": 4.07, "highest_filled_state_shares": {"O": 0.96, "Si": 0.03, "Hf": 0.0, "Ra": 0.0, "Dy": 0.01}, "lowest_empty_state_shares": {"O": 0.61, "Si": 0.03, "Hf": 0.07, "Ra": 0.26, "Dy": 0.04}, "threshold_shift_V": 0.153, "largest_force_left_eV_per_angstrom": 0.081, "dopants": {"Dy": {"effective_coordination_number": 4.59, "oxygen_bond_angstrom": 2.198, "share_of_its_oxygens_on_Si": 0.47, "share_of_its_oxygens_on_Hf": 0.41}, "Ra": {"effective_coordination_number": 4.98, "oxygen_bond_angstrom": 2.718, "share_of_its_oxygens_on_Si": 0.47, "share_of_its_oxygens_on_Hf": 0.42}}, "Si_O_Si_bridges": 45, "oxygens_on_one_Si": 7, "O_O_bonds": 0}, "structure_from_the_learned_potentials": {"cell_angstrom": [10.5, 10.5, 30.0], "elements": "O O Si O O O O O O O Si O O O Si Si O O Si Si O O Si Si O O Si O Si Si O Si Si Si Si Si O Si Si O Si O Si O O O O O Si O O O O O O Si O O O O O O O Si O O Si O O O O O O Hf Hf Hf O O O Hf O O O O O Hf O O O Hf Hf Hf O O O Hf O O O O O Hf O O O O O O O Hf O O O O Hf O Hf O O Hf Hf O O O Hf O O O O O Hf O Hf Hf Hf Hf O Hf O O O Hf O Hf Ra Ra Ra O O O O O O O Dy O Dy Dy O Dy Ra O", "tags": "101000101101001011110110100000111000111111111010111100001000001000010111221122212111221111121222212112122121221211111212211122222221111211122221111111111111111111", "positions_angstrom": [[8.248, 8.594, 10.202], [10.096, 2.97, 6.26], [0.602, 9.809, 11.494], [10.276, 7.886, 8.384], [8.275, 9.634, 7.74], [0.673, 5.413, 7.502], [8.123, 3.795, 10.64], [6.567, 9.819, 5.595], [1.242, 6.378, 9.947], [5.79, 8.062, 11.275], [7.968, 6.648, 6.609], [9.152, 5.288, 13.129], [10.433, 0.871, 7.805], [6.603, 4.826, 8.601], [7.829, 5.999, 12.632], [10.237, 1.318, 6.25], [5.228, 4.058, 15.3], [8.656, 1.608, 12.958], [8.304, 0.821, 11.556], [1.708, 6.933, 11.402], [8.426, 7.992, 5.754], [5.7, 2.749, 13.101], [5.701, 2.518, 11.485], [3.906, 7.888, 8.159], [3.261, 7.302, 11.658], [9.047, 0.356, 5.626], [1.273, 0.52, 8.636], [5.052, 3.951, 6.78], [8.095, 9.594, 6.127], [8.754, 8.41, 8.692], [5.616, 4.0, 10.832], [4.248, 8.552, 11.221], [3.231, 2.563, 9.953], [2.573, 0.771, 6.096], [4.541, 2.48, 7.231], [5.128, 10.182, 6.26], [0.789, 8.193, 11.808], [1.578, 4.063, 11.734], [7.292, 8.554, 11.524], [7.886, 7.648, 12.807], [6.907, 4.731, 10.181], [6.567, 5.349, 13.488], [6.349, 3.85, 14.155], [2.657, 3.964, 10.512], [1.506, 5.591, 12.324], [2.347, 10.496, 7.532], [4.138, 1.947, 11.208], [4.578, 6.407, 8.01], [9.462, 3.08, 10.159], [0.111, 3.562, 11.225], [7.351, 6.028, 11.048], [9.234, 1.503, 10.309], [7.896, 7.128, 8.178], [5.435, 1.147, 6.942], [3.135, 2.264, 6.434], [9.962, 4.317, 7.223], [3.864, 1.303, 15.123], [4.354, 2.448, 8.837], [2.32, 7.533, 7.921], [6.473, 6.124, 6.252], [8.878, 5.3, 6.499], [1.109, 0.936, 5.415], [3.982, 8.652, 9.598], [0.96, 6.769, 8.396], [9.624, 3.639, 8.669], [4.681, 8.892, 7.146], [5.628, 5.337, 7.403], [1.917, 1.792, 9.44], [3.78, 10.468, 5.336], [7.25, 10.052, 12.128], [1.976, 3.146, 12.993], [0.994, 10.011, 9.893], [5.711, 5.621, 22.653], [6.966, 2.119, 24.234], [8.531, 3.83, 19.34], [6.013, 2.035, 20.386], [8.434, 5.623, 22.84], [5.712, 2.12, 22.652], [5.674, 0.37, 24.609], [3.363, 7.137, 19.034], [5.672, 7.376, 24.609], [2.016, 2.144, 18.982], [9.964, 2.438, 18.861], [7.484, 8.312, 17.761], [0.419, 3.872, 24.601], [9.55, 7.372, 23.127], [4.3, 9.09, 19.032], [1.745, 0.16, 20.473], [4.598, 1.919, 18.919], [3.22, 0.395, 19.183], [7.801, 10.349, 18.004], [6.968, 9.118, 24.234], [6.907, 0.057, 19.9], [3.186, 2.122, 22.848], [5.714, 9.117, 22.651], [9.549, 3.872, 23.126], [0.42, 0.371, 24.602], [7.325, 5.512, 18.874], [8.436, 9.121, 22.84], [1.779, 3.884, 20.769], [4.587, 0.374, 21.008], [4.298, 7.374, 23.139], [7.005, 7.472, 20.524], [8.116, 7.37, 24.657], [2.861, 3.872, 24.661], [4.69, 5.537, 19.013], [5.673, 3.874, 24.609], [2.107, 5.495, 18.903], [8.113, 3.872, 24.653], [1.711, 9.12, 24.234], [9.777, 3.875, 20.988], [0.419, 7.372, 24.602], [3.655, 7.149, 17.072], [7.195, 2.404, 18.667], [5.971, 5.54, 20.558], [9.798, 5.624, 18.998], [0.602, 2.135, 20.54], [0.462, 5.616, 22.645], [7.117, 3.798, 20.81], [1.712, 5.619, 24.233], [6.968, 5.622, 24.234], [9.312, 0.378, 16.838], [4.493, 7.276, 20.946], [7.674, 3.34, 14.898], [9.549, 0.372, 23.128], [3.184, 9.124, 22.848], [2.86, 0.372, 24.664], [3.184, 5.623, 22.847], [0.459, 2.12, 22.646], [8.115, 0.37, 24.656], [4.3, 0.372, 23.14], [9.815, 0.476, 21.056], [8.555, 7.292, 19.255], [0.313, 9.212, 20.568], [5.663, 9.084, 20.577], [4.3, 3.874, 23.137], [1.666, 7.659, 20.098], [3.256, 3.816, 19.242], [6.298, 0.206, 16.744], [0.461, 9.117, 22.646], [8.432, 2.121, 22.84], [1.713, 2.121, 24.233], [2.858, 7.372, 24.662], [0.716, 5.644, 20.454], [6.095, 6.195, 16.684], [3.951, 9.349, 15.732], [8.702, 9.92, 14.442], [1.386, 0.141, 12.621], [9.771, 7.33, 21.003], [9.512, 9.096, 19.056], [4.607, 3.773, 20.885], [4.017, 9.768, 12.234], [0.436, 2.97, 15.572], [6.836, 1.56, 10.964], [0.63, 1.57, 17.177], [2.352, 10.495, 17.441], [9.615, 3.295, 13.855], [5.156, 2.213, 16.638], [9.552, 10.098, 11.776], [3.177, 1.158, 13.077], [2.447, 4.681, 15.272], [3.538, 3.607, 17.264]]}, "structure_after_r2SCAN": {"cell_angstrom": [10.5, 10.5, 30.0], "elements": "O O Si O O O O O O O Si O O O Si Si O O Si Si O O Si Si O O Si O Si Si O Si Si Si Si Si O Si Si O Si O Si O O O O O Si O O O O O O Si O O O O O O O Si O O Si O O O O O O Hf Hf Hf O O O Hf O O O O O Hf O O O Hf Hf Hf O O O Hf O O O O O Hf O O O O O O O Hf O O O O Hf O Hf O O Hf Hf O O O Hf O O O O O Hf O Hf Hf Hf Hf O Hf O O O Hf O Hf Ra Ra Ra O O O O O O O Dy O Dy Dy O Dy Ra O", "tags": "101000101101001011110110100000111000111111111010111100001000001000010111221122212111221111121222212112122121221211111212211122222221111211122221111111111111111111", "positions_angstrom": [[8.153, 8.522, 10.18], [10.096, 2.97, 6.26], [0.56, 9.758, 11.443], [10.276, 7.886, 8.384], [8.275, 9.634, 7.74], [0.673, 5.413, 7.502], [8.079, 3.777, 10.636], [6.567, 9.819, 5.595], [1.186, 6.325, 9.93], [5.706, 8.06, 11.289], [7.968, 6.648, 6.609], [8.965, 5.265, 13.164], [10.433, 0.871, 7.805], [6.603, 4.826, 8.601], [7.641, 5.959, 12.652], [10.237, 1.318, 6.25], [4.946, 3.872, 15.194], [8.632, 1.528, 12.906], [8.257, 0.77, 11.51], [1.656, 6.868, 11.379], [8.426, 7.992, 5.754], [5.683, 2.644, 13.046], [5.642, 2.416, 11.443], [3.906, 7.888, 8.159], [3.221, 7.216, 11.54], [9.047, 0.356, 5.626], [1.273, 0.52, 8.636], [5.052, 3.951, 6.78], [8.095, 9.594, 6.127], [8.754, 8.41, 8.692], [5.556, 3.901, 10.792], [4.165, 8.518, 11.182], [3.212, 2.564, 9.944], [2.573, 0.771, 6.096], [4.541, 2.48, 7.231], [5.128, 10.182, 6.26], [0.754, 8.146, 11.782], [1.531, 4.024, 11.738], [7.217, 8.525, 11.517], [7.754, 7.602, 12.81], [6.838, 4.677, 10.185], [6.357, 5.305, 13.489], [6.153, 3.779, 14.135], [2.627, 3.954, 10.519], [1.436, 5.555, 12.329], [2.347, 10.496, 7.532], [4.072, 1.869, 11.182], [4.578, 6.407, 8.01], [9.422, 3.068, 10.15], [0.064, 3.548, 11.214], [7.191, 5.977, 11.067], [9.175, 1.498, 10.262], [7.896, 7.128, 8.178], [5.435, 1.147, 6.942], [3.135, 2.264, 6.434], [9.962, 4.317, 7.223], [3.7, 1.05, 15.025], [4.354, 2.448, 8.837], [2.32, 7.533, 7.921], [6.473, 6.124, 6.252], [8.878, 5.3, 6.499], [1.109, 0.936, 5.415], [3.965, 8.682, 9.566], [0.96, 6.769, 8.396], [9.624, 3.639, 8.669], [4.681, 8.892, 7.146], [5.628, 5.337, 7.403], [1.894, 1.814, 9.408], [3.78, 10.468, 5.336], [7.241, 10.004, 12.146], [1.938, 3.089, 12.964], [1.056, 9.993, 9.885], [5.298, 5.239, 22.472], [6.553, 1.737, 24.053], [8.152, 3.468, 19.167], [5.667, 1.598, 20.234], [8.021, 5.241, 22.658], [5.299, 1.737, 22.471], [5.261, -0.012, 24.428], [2.938, 6.784, 18.829], [5.259, 6.994, 24.428], [1.69, 1.784, 18.887], [9.662, 2.149, 18.68], [7.077, 8.034, 17.671], [0.006, 3.489, 24.42], [9.138, 6.989, 22.946], [3.916, 8.714, 18.842], [1.348, -0.244, 20.223], [4.289, 1.571, 18.771], [2.872, 0.05, 18.981], [7.483, 10.128, 17.87], [6.555, 8.736, 24.053], [6.537, -0.338, 19.81], [2.774, 1.74, 22.667], [5.302, 8.734, 22.47], [9.136, 3.489, 22.945], [0.007, -0.012, 24.42], [6.942, 5.143, 18.712], [8.023, 8.738, 22.659], [1.359, 3.536, 20.612], [4.185, -0.009, 20.837], [3.885, 6.992, 22.958], [6.597, 7.091, 20.366], [7.703, 6.987, 24.476], [2.448, 3.489, 24.48], [4.292, 5.219, 18.822], [5.26, 3.491, 24.428], [1.704, 5.121, 18.722], [7.7, 3.489, 24.472], [1.298, 8.738, 24.053], [9.35, 3.498, 20.819], [0.006, 6.989, 24.42], [3.142, 6.846, 16.876], [6.96, 1.881, 18.55], [5.563, 5.168, 20.367], [9.413, 5.277, 18.799], [0.22, 1.764, 20.364], [0.049, 5.233, 22.464], [6.696, 3.406, 20.595], [1.299, 5.237, 24.052], [6.555, 5.239, 24.053], [9.044, 0.092, 16.716], [4.079, 6.91, 20.781], [7.483, 3.367, 14.924], [9.136, -0.01, 22.947], [2.771, 8.742, 22.667], [2.447, -0.01, 24.482], [2.772, 5.241, 22.666], [0.046, 1.737, 22.465], [7.702, -0.012, 24.475], [3.887, -0.01, 22.959], [9.42, 0.109, 20.871], [8.142, 6.954, 19.082], [-0.073, 8.837, 20.386], [5.261, 8.693, 20.393], [3.888, 3.491, 22.956], [1.253, 7.269, 19.932], [2.878, 3.476, 19.106], [5.981, -0.023, 16.667], [0.048, 8.734, 22.465], [8.019, 1.738, 22.659], [1.3, 1.738, 24.052], [2.446, 6.989, 24.481], [0.307, 5.294, 20.26], [5.72, 5.994, 16.557], [3.912, 9.092, 15.633], [9.075, 9.68, 14.248], [1.189, 0.052, 12.691], [9.353, 6.957, 20.83], [9.175, 8.717, 18.861], [4.195, 3.445, 20.742], [3.837, 9.709, 12.181], [0.187, 2.733, 15.484], [6.78, 1.469, 10.9], [0.365, 1.297, 17.028], [2.072, 10.239, 17.215], [9.385, 3.232, 13.868], [4.873, 1.999, 16.516], [9.498, 10.036, 11.572], [3.013, 1.095, 13.048], [2.12, 4.623, 15.38], [3.16, 3.222, 17.152]]}, "notes_on_the_results": {"known_limit": "Where our DFT code holds a lanthanide's 4f shell in the core, it uses pslibrary's PAW files with an added f projector. That projector was set by agreement with VASP, so a repeat in VASP isn't wholly independent. "}, "run_times": ["melt and quench of 2 cells with the learned potential PET-MAD, 64 runs (162 atoms): 3,016 to 5,166 s each on 4 vCPUs (AMD EPYC, Intel Xeon).", "r²SCAN relaxation in our DFT code, 126 runs (162 atoms): 286 to 3,027 s each on 16 vCPUs (AMD EPYC, Intel Xeon).", "HSE06 single point in our DFT code, 4 runs (162 atoms): 567 to 840 s each on 16 vCPUs (AMD EPYC)."]}